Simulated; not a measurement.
{"formula": "InAtBr2", "space_group": "C2/m", "property": "electric field gradients and quadrupole couplings", "method": {"name": "r²SCAN+rVV10", "program": "dft", "known_error": "In our tests on 74 crystals, 83 quadrupole couplings of various elements lay typically 10% from the measured ones, and within 25% four times in five, though small ones can be far off."}, "notes": ["The gradients are for atoms at rest. Vzz is the tensor's principal value of largest size. A coupling is the size of eQVzz/h, for the isotope's tabulated quadrupole moment Q (Stone, IAEA, INDC(NDS)-0833, 2021).", "Spin–orbit coupling is left out, which can move the gradients at and beside In and At. In our tests it moved some heavy elements' by next to nothing, and Bi's in Bi₂Se₃ by over half.", "We haven't compared a gradient at At with measurement, so the known error doesn't cover it.", "The remaining notes are on the crystal's structure and ground state.", "Nearly all the compounds of At from which the hull is built are copies of like elements' compounds, so a missing competing phase is likelier than usual.", "Spin–orbit coupling, left out unless a result names it, is strong in At. In our r²SCAN tests it raised four astatides' formation energies by 0.2 eV per At atom, lowered KAtF₄'s by as much, and narrowed the astatides' gaps by up to 0.9 eV.", "The gap of a halide in r²SCAN+rVV10 is typically 25 to 35% too narrow, by our tests.", "With spin–orbit coupling a gap in r²SCAN+rVV10 is usually too narrow, so it needn't be nearer the real one than the gap without."], "structure": {"cell": {"a": 6.785, "b": 12.531, "c": 6.784, "beta": 104.19}, "sites": [["In", "4g", 0, 0.1668, 0], ["At", "4i", 0.2297, 0, 0.2735], ["Br", "8j", 0.2283, 0.3193, 0.2346]], "relaxed_in": "r²SCAN+rVV10", "starting_structure": "a guess, made by putting other elements into another crystal's structure, with its cell estimated from like compounds, by learned potentials and a fit to DFT's volumes"}, "values": {"sites": {"In": {"Vzz_1e21_V_per_m2": 1.68, "asymmetry": 0.01, "isotope": "115In", "quadrupole_coupling_size_MHz": 31.3, "highest_NQR_line_MHz": 5.22}, "At": {"Vzz_1e21_V_per_m2": -109, "asymmetry": 0.24}, "Br": {"Vzz_1e21_V_per_m2": -26.4, "asymmetry": 0.38, "Vzz_axis": "at 90° to its shortest bond (to In)", "isotope": "79Br", "quadrupole_coupling_size_MHz": 197, "highest_NQR_line_MHz": 101}}}, "ground_state": {"method": "r²SCAN+rVV10", "program": "dft", "energy_above_hull_meV_per_atom": 3, "magnetic_order": "none"}, "notes_on_the_results": {"notes": ["By Löwdin's projections, Br's p orbital along the axis of Vzz holds 1.94 electrons, and the two across it 1.69 each on average. These counts move charge from anions to cations, so they compare only between sites with like neighbours, and to about 0.03 electron. In our tests such counts followed large changes of a gradient, but not always those of about 10%."]}, "run_times": {"this_property": ["r²SCAN+rVV10 single point with electric field gradients (8 atoms, 160 k-points): 36 s on 4 vCPUs (Intel Xeon).", "r²SCAN+rVV10 single point (8 atoms, 160 k-points): 49 s on 4 vCPUs (Intel Xeon).", "Together these used 5.7 vCPU-minutes."]}}